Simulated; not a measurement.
{"formula": "GaSe", "space_group": "P6_3/mmc", "property": "phonon-limited carrier mobility", "of": {"carriers": "holes"}, "method": {"name": "Iterated Boltzmann equation with all phonons and electron–phonon matrix elements in PBEsol at the structure given, dipoles and quadrupoles included, on bands that our own script fitted to HSE06's, with spin–orbit coupling in the bands but not in the permittivities", "program": "ABINIT 10.8.3, and our DFT code for HSE06's bands", "known_error": "It leaves out defects, dopants and two-phonon scattering, and in our tests on ten mobilities it gave 0.7 to 3.2 times the measured value, and typically 1.7 times. None of those ten was across layers, where GaSe's electrons got 5 to 6.5 times their measured mobility."}, "notes": ["The conductivity mass is the harmonic mean over three axes.", "Values without an axis are means over directions.", "The phonon that bends the layers is hard to interpolate, and our own script may have corrected it, which moved that phonon by 15 to 27% in two tests.", "The acoustic phonons' share is that of the resistivity's mean over directions, on the coarser mesh of wavevectors.", "The remaining notes are on the crystal's structure and ground state.", "The gap in r²SCAN+rVV10 is typically 20 to 30% too narrow, by our tests."], "caution": "Some of these results are doubtful; see the notes after them.", "values": {"drift_mobility_300K_cm2_per_V_s": 110, "drift_mobility_by_axis_300K_cm2_per_V_s": {"a": 44, "c": 240}, "weighted_mobility_300K_cm2_per_V_s": 58, "diffusion_coefficient_300K_cm2_per_s": 2.8, "momentum_relaxation_time_300K_fs": 25, "acoustic_branches_share_of_resistance_to_nearest_5_percent": 5, "conductivity_mass_300K_in_electron_masses": 0.41, "conductivity_mass_by_axis_300K_in_electron_masses": {"a": 1.5, "c": 0.17}, "density_of_states_mass_of_all_valleys_300K_in_electron_masses": 0.65, "effective_density_of_states_300K_1e19_per_cm3": 1.3, "modelled_seebeck_coefficient_at_1e18_per_cm3_300K_microvolt_per_K": 400, "modelled_highest_power_factor_300K_microwatt_per_cm_K2": 7.2, "electronic_permittivity": 6.6, "static_permittivity": 8.7, "highest_phonon_energy_meV": 38}, "structure": {"cell": {"a": 3.754, "c": 16.118}, "sites": [["Ga", "4f", "1/3", "2/3", 0.1746], ["Se", "4f", "1/3", "2/3", 0.6027]], "relaxed_in": "r²SCAN+rVV10", "starting_structure": "a measured one from the Crystallography Open Database"}, "ground_state": {"method": "r²SCAN+rVV10", "program": "our DFT code", "energy_above_hull_meV_per_atom": 0, "magnetic_order": "none"}, "notes_on_the_results": {"notes": ["The holes lie in one valley at Γ.", "The permittivities are PBEsol's, with its gap widened by 0.99 eV, as much as HSE06 widens it between PBEsol's edges. 1/ε∞ − 1/ε₀, together with the polar phonons' energy, sets how strongly those of long wavelength scatter. At shorter wavelengths the scattering keeps more of PBEsol's own screening.", "The Seebeck coefficient and the power factor are from a model with these carriers alone, in which the conductivity is a power of the energy, fitted to the Boltzmann equation's solution. The power factor is the highest within the doping that the model covers, at about 2 × 10¹⁹ per cm³. The model leaves out scattering by dopants, screening by their carriers, and phonon drag. In our tests on 19 samples of seven crystals, within the doping that it covers, it gave 0.3 to 1.4 times the measured Seebeck coefficients, and typically 0.8 times. It gave 1.2 to 6 times four measured power factors.", "With PBEsol's own bands (conductivity mass 0.34 mₑ) and electronic permittivity (7.7), the mobility would be about 1.5 times as high. With a third as many wavevectors for the carriers, the mobility is 15% higher, so a finer mesh would probably lower it further. That is for the mean. The coarser mesh gives 46 in the basal plane and 290 along c."]}, "run_times": {"this_property": ["ABINIT, PBEsol search for band valleys with its ground state (8 atoms, bands with spin–orbit coupling): 28 min on 32 vCPUs (AMD EPYC).", "ABINIT, PBEsol DFPT electron–phonon coupling with its ground state and iterative Boltzmann mobilities (8 atoms, 32-point q-mesh, k-meshes up to 44×44×22 near the band edge, bands with spin–orbit coupling): 2.7 h on 60 vCPUs (Intel Xeon)."]}}